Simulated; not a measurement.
{"formula": "MgTi4(PO4)6", "space_group": "R-3", "property": "refractive index and optical absorption", "method": {"name": "r²SCAN by independent particles, moved to HSE06's gap, without excitons, local fields, phonons or spin–orbit coupling", "program": "dft", "known_error": "In our tests on 54 crystals with direct gaps over 1.2 eV, it missed the refractive index measured below the gap by 3% on average, while Abbe numbers were about a quarter too high, and absorption near the edge was often only half the measured."}, "notes": ["The onsets share the error of HSE06's gap. In our tests on 35 oxides of early transition metals to which it gave over 4 eV, HSE06's gap was always wider than the measured one, mostly an edge of absorption, by 1.0 eV on average.", "The remaining notes are on the crystal's structure and ground state.", "In a wide-gap oxide of Ti, V, Nb, Ta, Mo or W, the gap in r²SCAN is typically 0 to 15% below the measured edge of absorption, by our tests."], "structure": {"cell": {"a": 8.577, "c": 20.561}, "sites": [["Mg", "3a", 0, 0, 0], ["Ti", "6c", 0, 0, 0.146], ["Ti", "6c", 0, 0, 0.3687], ["P", "18f", 0.008, 0.2925, 0.7461], ["O", "18f", 0.0124, 0.1922, 0.8081], ["O", "18f", 0.0091, 0.1904, 0.6865], ["O", "18f", 0.0218, 0.1964, 0.4191], ["O", "18f", 0.0276, 0.8433, 0.9241]], "relaxed_in": "r²SCAN", "starting_structure": "a calculated one from the Materials Project"}, "values": {"refractive_index_at_long_wavelengths": 1.82, "electronic_permittivity": 3.31, "refractive_index_at_589_nm": 1.87, "refractive_index_at_589_nm_by_polarisation": {"across c": 1.87, "along c": 1.85}, "birefringence_at_long_wavelengths": 0.02, "birefringence_at_589_nm": 0.025, "abbe_number": 25, "onset_of_direct_absorption_at_1_per_μm_eV": 4.58, "onset_above_band_gap_eV": 0.23, "onset_of_direct_absorption_at_10_per_μm_eV": 4.79, "direct_absorption_at_589_nm_per_μm": 0, "efficiency_of_an_ideal_solar_cell_0.5_μm_thick_by_direct_absorption_percent": 0.0}, "ground_state": {"method": "r²SCAN", "program": "dft", "energy_above_hull_meV_per_atom": 0, "magnetic_order": "none"}, "notes_on_the_results": {"notes": ["Every transition is moved up by 1.33 eV, which makes the least direct gap 4.35 eV, as in HSE06. That is also its band gap.", "The transition across r²SCAN's least direct gap, at Γ, is forbidden or nearly so: its Kane energy 2|p|²/m is under 0.01 eV. The first transition at that point whose mean Kane energy is 1 eV or more lies 1.06 eV higher.", "Some polarisation reaches 1 per μm at 4.57 eV, and at 4.66 eV all of them do, a spread of 0.09 eV. By axis, it is first reached at 4.57 eV across c and 4.66 eV along c.", "Up to 11 eV, the mean ε₂, smoothed, has peaks of 5.3 at 5.6 eV, 2.1 at 9.2 eV and 1.7 at 10.3 eV."]}, "run_times": {"this_property": ["HSE06 single point with band energies (35 atoms, 16 k-points, bands at 3 k-points): 33 s on 16 vCPUs (AMD EPYC).", "r²SCAN single point with independent-particle optics, 2 runs (35 atoms, 50 k-points): 15 s (1 k-point for the optics, 73 empty bands) and 2.5 min (117 empty bands) on 16 vCPUs (AMD EPYC).", "Together these used 52 vCPU-minutes."]}}